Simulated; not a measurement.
{"formula": "BiSc(BO3)2", "space_group": "R-3", "property": "point defect", "of": {"defect": "interstitial H"}, "method": {"name": "r²SCAN supercell at one k-point, searched from several starting structures in PBEsol, corrected for its size, and set against HSE06's band edges", "program": "VASP 6.6.1, with our DFT code for the band edges and the permittivity, and pydefect 0.10.1 for the correction", "known_error": "Hydrogen's levels were 0.07 eV from measured ones on average in eight semiconductors, though in wide gaps it came out deep where a shallow state is also seen; formation energies were 0.5 eV off for Schottky and Frenkel pairs, nearly all in halides, and a like calculation of neutral oxygen vacancies was 0.8 eV off."}, "notes": ["Charges from +1 to −1 were calculated, in a supercell of 80 atoms whose images lie 9.9 Å apart. There, at one mean-value k-point, away from Γ, VASP relaxed ten defect structures with PBEsol, and then, with r²SCAN, the best at each charge that the defect held. A relaxation stops, often at its first step in the second functional, once it is predicted to gain under 4 meV more in the first or 8 meV in the second, and that gain is counted. One that runs out of steps may have up to 50 meV left. The size correction (after Kumagai and Oba) uses a static permittivity of 19 to 22 by axis.", "Only its likeliest places were calculated, so a lower one may have been missed. Only the nearest neighbours are listed, so longer bonds may be left out. In such a compound of Bi, HSE06's gap may be too wide as well as too narrow, and the levels' depths err with it. The edges' error also passes into the formation energies of charged states, and of those with a shallow or localised carrier.", "The remaining notes are on the crystal's structure and ground state.", "With spin–orbit coupling a gap in r²SCAN is usually too narrow, so it needn't be nearer the real one than the gap without."], "structure": {"cell": {"a": 4.949, "c": 16.133}, "sites": [["Bi", "3a", 0, 0, 0], ["Sc", "3b", 0, 0, 0.5], ["B", "6c", 0, 0, 0.2438], ["O", "18f", 0.0341, 0.2937, 0.2448]], "relaxed_in": "r²SCAN", "starting_structure": "a calculated one, made by putting other elements into a structure from the Materials Project or the Crystallography Open Database and relaxing it with the learned potential PET-OMat"}, "values": {"host_band_gap_eV": 5.13, "stable_charges": [1, -1], "transition_levels": [{"charges": "+1/-1", "above_valence_band_eV": 3.17, "below_conduction_band_eV": 1.96}], "formation_energy_with_fermi_level_at_valence_band_top_eV": {"+1": -1.3, "-1": 5.03}, "formation_energy_with_fermi_level_in_mid_gap_eV": 1.26, "growth_for_these_energies": {"favours_the_defect": "most", "chemical_potentials_from_elements_at_0_K_eV": {"H": -0.71}, "in_equilibrium_with": ["H₂ gas at 1000 K and 1 bar"]}}, "ground_state": {"method": "r²SCAN", "program": "our DFT code", "energy_above_hull_meV_per_atom": 0, "magnetic_order": "none"}, "notes_on_the_results": {"notes": ["Aligned by the mean electrostatic potential, HSE06's valence-band top lies 0.59 eV below r²SCAN's, and its conduction-band bottom 0.35 eV above r²SCAN's, whose gap is 4.18 eV with the supercell's settings. These values leave out spin–orbit coupling, which narrows the ground state's gap by 0.79 eV. Unless it is said below, a deep level stays put while those edges move, so its depth changes by that edge's shift.", "The level (+1/−1) takes more than one electron at once (negative U), and there the charge 0 lies 1.06 eV higher.", "At a charge of +1, it has 1 O at 1.09 Å. At a charge of −1, it has 1 B at 1.24 Å.", "With the Fermi level at the valence-band top, the formation energy is 2.93 eV at a charge of 0. By these runs that charge is never stable.", "H₂ is taken as no richer than at 1000 K and 1 bar, and all else is at 0 K. Steam and hydrogen's other gaseous compounds are counted only as solids at 0 K, so in a crystal that hydrogen reduces easily the true formation energy is higher. With the Fermi level less than 1.30 eV above the valence-band top, or less than 0.10 eV below the conduction-band bottom, its energy is below zero, so it would form until it had pushed the Fermi level back.", "The remaining notes are on the crystal's structure and ground state.", "Without spin–orbit coupling, a wide gap in r²SCAN of an oxide of Bi is typically within about 10% of the measured edge of absorption."]}, "run_times": {"this_property": ["Our DFT code, r²SCAN single point (10 atoms, 98 k-points): 6 s on 4 vCPUs (AMD EPYC).", "Our DFT code, HSE06 single point with band energies (10 atoms, 4×4×4 k-mesh, bands at 2 k-points): 20 s on 16 vCPUs (AMD EPYC).", "Our DFT code, r²SCAN single point with band energies (10 atoms, 196 k-points, bands at 4 k-points): 7 s on 4 vCPUs (AMD EPYC).", "Our DFT code, r²SCAN DFPT Γ-point phonons, permittivity and Born charges with their ground state (10 atoms, 98 k-points, further k-points of its own for the field's response): 19 s on 16 vCPUs (AMD EPYC).", "pydefect, finite-size charge corrections, 10 runs: 2 to 3 s each on 4 vCPUs (AMD EPYC), summing to 27 s.", "Its runs, timed or not, include those on the perfect crystal, and any on an element, but not those behind its hull of competing phases."]}}